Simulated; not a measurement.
{"formula": "Nb4SnC2N", "space_group": "P-6m2", "property": "orbital make-up of the electronic states", "method": {"name": "r²SCAN, with Löwdin's projections of the states", "program": "our DFT code", "known_error": "In our tests on 61 crystals, our DFT code and VASP agreed within 0.05 eV on a centre and 1 point on a share nine times in ten, but another choice of orbitals often changes a share by 10 to 60% of itself, and typically moves a centre by 0.1 eV, or by 0.3 for an early metal's d and 0.7 for a metal's p."}, "notes": ["Our DFT code projects the states on free atoms' orbitals, made orthogonal by Löwdin's method, and our own script averages over energy, so counts and shares are approximate.", "A shell's centre is the mean energy of the middle 80% of its filled states, over all its element's atoms, and its marks are the means around their 10% and 90% points. Its count includes its share of the bonds, so a formally empty shell has one too.", "What a shell has below the lowest energy that is counted, as in the 2s bands of N, O and F, is left out, so its count can be short.", "Energies are from the Fermi level, and states are counted down to −12 eV, or −17 for Sn 5s. A shell may have gaps between its marks, so its centre is a mean and needn't be a level. Weight in a distant band can pull a mark far out, and the centre too.", "Densities of states are of both spins, and are converged to about 5%, except beside narrow peaks and in dips. Those at the Fermi level are averaged over about 0.1 eV, so beside a steep edge they take in its tail.", "The rest of the states lies in shells that aren't named, such as most elements' outer s, or in no orbital, as between the atoms. Most metals' empty p shells aren't projected on, so their neighbours' counts and shares take in part of that weight.", "These states are calculated without spin–orbit coupling, which would split Sn 5p."], "structure": {"cell": {"a": 3.183, "c": 12.348}, "sites": [["Nb", "2g", 0, 0, 0.3837], ["Nb", "2h", "1/3", "2/3", 0.1947], ["Sn", "1a", 0, 0, 0], ["C", "2i", "2/3", "1/3", 0.286], ["N", "1d", "1/3", "2/3", 0.5]], "relaxed_in": "r²SCAN", "starting_structure": "a calculated one from the Open Quantum Materials Database"}, "values": {"filled_shells": {"Nb 4d": {"electrons_per_atom": 3.7, "centre_eV": -3.6, "lower_mark_eV": -6.3, "upper_mark_eV": -0.7}, "Sn 5s": {"electrons_per_atom": 1.4, "centre_eV": -8.04, "lower_mark_eV": -10.9, "upper_mark_eV": -3.4}, "Sn 5p": {"electrons_per_atom": 2.6, "centre_eV": -3.94, "lower_mark_eV": -8.4, "upper_mark_eV": -1.4}, "C 2p": {"electrons_per_atom": 3.2, "centre_eV": -5.01, "lower_mark_eV": -6.5, "upper_mark_eV": -3.4}, "N 2p": {"electrons_per_atom": 4.1, "centre_eV": -4.92, "lower_mark_eV": -6.7, "upper_mark_eV": -3.1}}, "states_at_the_fermi_level_per_eV_per_atom": 0.37, "mean_states_per_eV_per_atom_in_ranges_from_the_fermi_level": {"−1.5 to 0 eV": 0.29, "−0.3 to 0 eV": 0.39, "0 to 0.3 eV": 0.45, "0 to 1.5 eV": 0.54}, "shares_at_the_fermi_level_percent": {"Nb 4d": 76, "Sn 5p": 9, "C 2p": 6, "N 2p": 3, "Sn 5s": 1, "the rest": 4}, "states_at_the_fermi_level_per_eV_per_atom_of_its_element": {"Nb 4d": 0.57, "Sn 5s": 0.041, "Sn 5p": 0.26, "C 2p": 0.096, "N 2p": 0.091}}, "ground_state": {"method": "r²SCAN", "program": "our DFT code", "energy_above_hull_meV_per_atom": 64, "magnetic_order": "none"}, "repeats": [{"of": "the analysis of the shells", "report": ["Our own script projected VASP's r²SCAN states of our DFT code's structure on free atoms' orbitals, made orthogonal by Löwdin's method, so counts and shares are approximate.", "Filled states per atom, of the shells that this analysis covers, with their centre, and in brackets their mean energies around the 10% and the 90% mark: Nb 4d, 3.7 electrons at −3.60 eV (−6.31 to −0.66); Sn 5s, 1.3 electrons at −8.00 eV (−10.89 to −3.30); Sn 5p, 2.6 electrons at −3.96 eV (−8.45 to −1.45); C 2p, 3.2 electrons at −5.01 eV (−6.50 to −3.37); N 2p, 4.1 electrons at −4.92 eV (−6.71 to −3.07).", "Energies are from the Fermi level, and states are counted down to −12 eV, or −17 for Sn 5s. A shell may have gaps between its marks, and a little weight in a distant band can pull either one far out."]}, {"of": "the analysis of the Fermi level", "report": ["Our own script projected VASP's r²SCAN states of our DFT code's structure on free atoms' orbitals, made orthogonal by Löwdin's method, so counts and shares are approximate.", "States at the Fermi level, per eV and per atom of each element: Nb 4d 0.574, Sn 5s 0.042, Sn 5p 0.257, C 2p 0.097 and N 2p 0.091. So the states there are 76% Nb 4d, 1% Sn 5s, 9% Sn 5p, 6% C 2p, 3% N 2p and 4% in other orbitals.", "All the states, of both spins, per eV and atom: 0.377 at the Fermi level. Below it they average 0.388 over 0.3 eV and 0.291 over 1.5 eV, and above it 0.446 and 0.543.", "Within 1.5 eV of the Fermi level, and averaged over about 0.1 eV, that density is highest (0.78) at the upper end of that range. It is lowest (0.15) at −1.25 eV."]}], "notes_on_the_results": {"notes": ["Within 1.5 eV of the Fermi level the density of states, per eV and atom and averaged over about 0.1 eV, is highest (0.79) at the upper end of that range. Within 1.5 eV of the Fermi level it is lowest (0.15) at −1.25 eV."]}, "run_times": {"this_property": ["Our DFT code, r²SCAN single point with density of states (8 atoms, 507 k-points, 3,456-point k-mesh for the density of states): 57 s on 4 vCPUs (AMD EPYC)."]}}